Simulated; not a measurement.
{"formula": "IrPCl2", "space_group": "P3m1", "property": "electric field gradients and quadrupole couplings", "method": {"name": "r²SCAN+rVV10", "program": "dft", "known_error": "These runs use's own PAW data, which differ from the ground state's."}, "notes": ["The gradients are for atoms at rest. Vzz is the tensor's principal value of largest size. A coupling is the size of eQVzz/h, for the isotope's tabulated quadrupole moment Q (Stone, IAEA, INDC(NDS)-0833, 2021). A site's number counts its element's sites in the structure's order.", "Spin–orbit coupling is left out, which can move the gradients at and beside Ir. In our tests it moved some heavy elements' by next to nothing, and Bi's in Bi₂Se₃ by over half.", "The remaining notes are on the crystal's structure and ground state.", "In our tests on compounds of Rh, Ir, Pd, Pt or Au with oxygen or a halogen, the gap in r²SCAN+rVV10 was typically 30 to 50% narrower than HSE06's, which may itself be too wide.", "With spin–orbit coupling a gap in r²SCAN+rVV10 is usually too narrow, so it needn't be nearer the real one than the gap without."], "structure": {"cell": {"a": 3.486, "c": 7.612}, "sites": [["Ir", "1a", 0, 0, 0], ["P", "1b", "1/3", "2/3", 0.1333], ["Cl", "1b", "1/3", "2/3", 0.3989], ["Cl", "1c", "2/3", "1/3", 0.7853]], "relaxed_in": "r²SCAN+rVV10", "starting_structure": "a calculated one from the Alexandria database"}, "values": {"sites": {"Ir": {"Vzz_1e21_V_per_m2": -5.57, "asymmetry": 0.0, "Vzz_axis": "along c", "isotope": "191Ir", "quadrupole_coupling_size_MHz": 110, "highest_NQR_line_MHz": 55.0}, "P": {"Vzz_1e21_V_per_m2": 8.32, "asymmetry": 0.0}, "Cl1": {"Vzz_1e21_V_per_m2": 27.3, "asymmetry": 0.0, "isotope": "35Cl", "quadrupole_coupling_size_MHz": 53.9, "highest_NQR_line_MHz": 26.9}, "Cl2": {"Vzz_1e21_V_per_m2": 4.72, "asymmetry": 0.0, "isotope": "35Cl", "quadrupole_coupling_size_MHz": 9.32, "highest_NQR_line_MHz": 4.66}}}, "ground_state": {"method": "r²SCAN+rVV10", "program": "dft", "energy_above_hull_meV_per_atom": 0, "magnetic_order": "none"}, "notes_on_the_results": {"notes": ["By Löwdin's projections in the DFT code, Ir's d orbitals hold 7.98 electrons, and dxy + dx²−y² − (dxz + dyz)/2 − dz² is −0.01, with z along the axis of Vzz. These counts move charge from anions to cations, so they compare only between sites with like neighbours, and to about 0.03 electron. A positive imbalance makes Vzz more positive, but uneven p orbitals, which aren't counted, often outweigh it.", "The gradient at Ir is less sure than the known error says."]}, "run_times": {"this_property": ["r²SCAN+rVV10 single point with electric field gradients (4 atoms, 540 k-points): 8 s on 4 vCPUs (Intel Xeon).", "r²SCAN+rVV10 single point (4 atoms, 540 k-points): 11 s on 4 vCPUs (Intel Xeon).", "Together these used 76 vCPU-seconds."]}}